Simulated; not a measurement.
{"formula": "Cr3Si", "space_group": "Pm-3n", "property": "the elastic constants, and the bulk, shear and Young's moduli", "method": {"name": "small strains, starting from the crystal as relaxed in LAK", "program": "VASP 6.6.1", "run_in": "LAK", "as_run": ["VASP strained the relaxed crystal, in LAK."], "in_general": "The cell is strained slightly along each independent direction, its atoms are relaxed, and the elastic constants are read from the stresses, in the ground state's own method and magnetic order. The moduli are Hill's means for a dense polycrystal at 0 K. They say how a perfect crystal gives at first, and nothing of when it yields or breaks. Our DFT code, VASP or ABINIT gives the forces and stresses, and our own scripts fit the constants to them. Outside our DFT code they also relax the atoms, and they correct VASP's stress for its cutoff."}, "notes": ["VASP strained the relaxed crystal, in LAK."], "structure": {"cell": {"a": 4.67}, "sites": [["Cr", "6c", 0.25, 0, 0.5], ["Si", "2a", 0, 0, 0]], "relaxed_in": "LAK", "starting_structure": "a measured one from the Crystallography Open Database"}, "values": {"bulk_modulus_in_GPa": 105, "shear_modulus_in_GPa": 123, "Young's_modulus_in_GPa": 264}, "notes_on_the_results": {"notes": ["Elastic constants in GPa (atoms relaxed under strains of about 2%, averaged over magnetic domains): C₁₁ = 273, C₁₂ = 20.4, C₄₄ = 120.", "A polycrystal, by Hill's mean: bulk modulus 105 GPa, shear modulus 123 GPa, Young's modulus 264 GPa, Poisson's ratio 0.08."]}, "run_times": {"this_calculation": ["The learned potential PET-OMat, finite-difference Hessian to precondition DFT's relaxation, 5 runs (8 atoms): 10 to 15 s each on 4 vCPUs (AMD EPYC), summing to 69 s.", "VASP, LAK relaxation in a fixed cell for the elastic constants, 5 runs (8 atoms, 15×15×15 k-mesh, spin-polarised): from 20 min (2 steps) to 2.1 h (6 steps) on 32 vCPUs, summing to 7.6 h.", "Together these used 243 vCPU-hours."]}}